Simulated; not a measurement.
{"series": "recombinative desorption, as the face changes (reaction: I* + H* → HI(g); crystal: Si; cover of the other sites: none; site's atoms: Si and Ge)", "what_changes": "the face", "about": "These values are gathered from the members' own records, and the series may have further members that aren't given here. A pair of members is compared in the methods that have both. The methods disagree on it if two put it in opposite orders, each by more than any stated margin, and it's otherwise too close to tell if one is within that margin. Signs are counted likewise. A percentage is null where the mean size is within the margin. Agreement between methods doesn't show that they're right.", "quantities": [{"quantity": "the largest rise on the whole way from the reactants to the products, any desorption included, in eV", "methods_and_checks": ["Plane-wave PAW DFT on slabs in the DFT code, with no zero-point terms. A learned potential proposed the structures, r²SCAN+rVV10 converged them, and any other method is a single point on those. This sort of step missed our check against measurements. Against 6 measured barriers to the desorption of H₂ from Si, Ge and diamond, and of HCl and HBr from Ge, with zero-point terms added and the lowest of our mechanisms for each, r²SCAN+rVV10 was off by 0.33 eV on average (15% of their mean size), and too high in 4. On the same structures the error was 0.34 eV (15%) in HSE06-D3(BJ), 0.43 eV (19%) in rev-vdW-DF2, 0.49 eV (21%) in RPBE. Of 8 differences over 0.3 eV between those cases, r²SCAN+rVV10 had the right sign in 8, and was off by 0.63 eV (39%) on average. Most of the references rest on desorption peaks with an assumed prefactor, and are uncertain by about 15%. The largest misses, on diamond, are each for one mechanism. RPBE has no dispersion term, so can put a state that dispersion binds, as it does a large adsorbed molecule, far too high. The methods' agreement is therefore also counted without it."], "members": [{"member": "(001)-2×1, at the two atoms of one dimer (Si–I and Ge–H)", "note": "No saddle was found.", "r²SCAN+rVV10": 2.59, "HSE06-D3(BJ)": 2.64, "rev-vdW-DF2": 2.26, "RPBE": 1.86}, {"member": "(111)-2×2 with adatoms, at an adatom and the nearest rest atom (Si–I and Ge–H)", "note": "No saddle was found.", "r²SCAN+rVV10": 2.27, "HSE06-D3(BJ)": 2.43, "rev-vdW-DF2": 1.97, "RPBE": 1.76}], "agreement": {"margin": 0.03, "all methods but RPBE": {"on_each_member's_sign": {"agree": 2, "disagree": 0}, "on_each_pair's_order": {"agree": 1, "disagree": 0}}, "all methods": {"on_each_member's_sign": {"agree": 2, "disagree": 0}, "on_each_pair's_order": {"agree": 1, "disagree": 0}}, "HSE06-D3(BJ) against r²SCAN+rVV10": {"on_each_member's_sign": {"agree": 2, "disagree": 0}, "on_each_pair's_order": {"agree": 1, "disagree": 0}, "mean_difference": 0.105, "mean_absolute_difference_as_percent_of_the_mean_size": 4.3, "mean_absolute_difference_in_changes_between_members_as_percent_of_their_mean_size": 34.4}, "rev-vdW-DF2 against r²SCAN+rVV10": {"on_each_member's_sign": {"agree": 2, "disagree": 0}, "on_each_pair's_order": {"agree": 1, "disagree": 0}, "mean_difference": -0.315, "mean_absolute_difference_as_percent_of_the_mean_size": 13.0, "mean_absolute_difference_in_changes_between_members_as_percent_of_their_mean_size": 9.4}, "RPBE against r²SCAN+rVV10": {"on_each_member's_sign": {"agree": 2, "disagree": 0}, "on_each_pair's_order": {"agree": 1, "disagree": 0}, "mean_difference": -0.62, "mean_absolute_difference_as_percent_of_the_mean_size": 25.5, "mean_absolute_difference_in_changes_between_members_as_percent_of_their_mean_size": 68.7}}}, {"quantity": "the reaction energy, in eV", "methods_and_checks": ["Plane-wave PAW DFT on slabs in the DFT code, with no zero-point terms. A learned potential proposed the structures, r²SCAN+rVV10 converged them, and any other method is a single point on those. This sort of step missed our check against measurements. Against 6 measured barriers to the desorption of H₂ from Si, Ge and diamond, and of HCl and HBr from Ge, with zero-point terms added and the lowest of our mechanisms for each, r²SCAN+rVV10 was off by 0.33 eV on average (15% of their mean size), and too high in 4. On the same structures the error was 0.34 eV (15%) in HSE06-D3(BJ), 0.43 eV (19%) in rev-vdW-DF2, 0.49 eV (21%) in RPBE. Of 8 differences over 0.3 eV between those cases, r²SCAN+rVV10 had the right sign in 8, and was off by 0.63 eV (39%) on average. Most of the references rest on desorption peaks with an assumed prefactor, and are uncertain by about 15%. The largest misses, on diamond, are each for one mechanism. RPBE has no dispersion term, so can put a state that dispersion binds, as it does a large adsorbed molecule, far too high. The methods' agreement is therefore also counted without it."], "members": [{"member": "(001)-2×1, at the two atoms of one dimer (Si–I and Ge–H)", "r²SCAN+rVV10": 2.59, "HSE06-D3(BJ)": 2.64, "rev-vdW-DF2": 2.26, "RPBE": 1.86}, {"member": "(111)-2×2 with adatoms, at an adatom and the nearest rest atom (Si–I and Ge–H)", "r²SCAN+rVV10": 2.27, "HSE06-D3(BJ)": 2.43, "rev-vdW-DF2": 1.97, "RPBE": 1.76}], "agreement": {"margin": 0.03, "all methods but RPBE": {"on_each_member's_sign": {"agree": 2, "disagree": 0}, "on_each_pair's_order": {"agree": 1, "disagree": 0}}, "all methods": {"on_each_member's_sign": {"agree": 2, "disagree": 0}, "on_each_pair's_order": {"agree": 1, "disagree": 0}}, "HSE06-D3(BJ) against r²SCAN+rVV10": {"on_each_member's_sign": {"agree": 2, "disagree": 0}, "on_each_pair's_order": {"agree": 1, "disagree": 0}, "mean_difference": 0.105, "mean_absolute_difference_as_percent_of_the_mean_size": 4.3, "mean_absolute_difference_in_changes_between_members_as_percent_of_their_mean_size": 34.4}, "rev-vdW-DF2 against r²SCAN+rVV10": {"on_each_member's_sign": {"agree": 2, "disagree": 0}, "on_each_pair's_order": {"agree": 1, "disagree": 0}, "mean_difference": -0.315, "mean_absolute_difference_as_percent_of_the_mean_size": 13.0, "mean_absolute_difference_in_changes_between_members_as_percent_of_their_mean_size": 9.4}, "RPBE against r²SCAN+rVV10": {"on_each_member's_sign": {"agree": 2, "disagree": 0}, "on_each_pair's_order": {"agree": 1, "disagree": 0}, "mean_difference": -0.62, "mean_absolute_difference_as_percent_of_the_mean_size": 25.5, "mean_absolute_difference_in_changes_between_members_as_percent_of_their_mean_size": 68.7}}}]}